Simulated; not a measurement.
{"formula": "RbLu2CuSe3S", "space_group": "Cmcm", "property": "orbital make-up of the electronic states", "method": {"name": "r²SCAN, with Löwdin's projections of the states", "program": "our DFT code", "known_error": "In our tests on 61 crystals, our DFT code and VASP agreed within 0.05 eV on a centre and 1 point on a share nine times in ten, but another choice of orbitals often changes a share by 10 to 60% of itself, and typically moves a centre by 0.1 eV, or by 0.3 for an early metal's d and 0.7 for a metal's p."}, "notes": ["Our DFT code projects the states on free atoms' orbitals, made orthogonal by Löwdin's method, and our own script averages over energy, so counts and shares are approximate.", "A shell's centre is the mean energy of the middle 80% of its filled states, over all its element's atoms, and its marks are the means around their 10% and 90% points. Its count includes its share of the bonds, so a formally empty shell has one too.", "Energies are from the valence-band top, and states are counted down to −12 eV, or −17 for Rb 4p, Lu 5d, Se 4p and S 3p. A shell may have gaps between its marks, so its centre is a mean and needn't be a level. Weight in a distant band can pull a mark far out, and the centre too.", "The shares of the highest filled and the lowest empty state are means over any states that are degenerate with them. Those within 0.3 eV can differ, since a flatter band nearby can outweigh that state.", "The rest of the states lies in shells that aren't named, such as most elements' outer s, or in no orbital, as between the atoms. Most metals' empty p shells aren't projected on, so their neighbours' counts and shares take in part of that weight.", "The d shell of Lu is wide enough to take in part of the neighbours' states, so its weight in the filled states can be too high.", "r²SCAN puts Lu's filled 4f levels too high, so their centre is too shallow.", "These states are calculated without spin–orbit coupling, which would split Lu 4f, Rb 4p and Se 4p.", "The remaining notes are on the crystal's structure and ground state.", "r²SCAN puts Cu's and Ag's filled d levels too high, so such a compound's gap is typically 0.6 to 1.1 eV too narrow, and can close."], "values": {"filled_shells": {"Rb 4p": {"electrons_per_atom": 6.0, "centre_eV": -10.76, "lower_mark_eV": -10.9, "upper_mark_eV": -10.7}, "Lu 5d": {"electrons_per_atom": 1.9, "centre_eV": null, "lower_mark_eV": null, "upper_mark_eV": -1.3}, "Lu 4f": {"electrons_per_atom": 14.0, "centre_eV": -5.07, "lower_mark_eV": -5.1, "upper_mark_eV": -5.0}, "Cu 3d": {"electrons_per_atom": 9.7, "centre_eV": -1.88, "lower_mark_eV": -3.6, "upper_mark_eV": -0.7}, "Se 4p": {"electrons_per_atom": 4.8, "centre_eV": -2.72, "lower_mark_eV": -4.5, "upper_mark_eV": -1.0}, "S 3p": {"electrons_per_atom": 4.9, "centre_eV": -3.35, "lower_mark_eV": -5.0, "upper_mark_eV": -0.7}}, "shares_within_0.3_eV_of_the_valence_band_top_percent": {"Cu 3d": 39, "Se 4p": 32, "S 3p": 22, "Lu 5d": 3, "the rest": 3}, "shares_within_0.3_eV_of_the_conduction_band_bottom_percent": {"Lu 5d": 76, "Se 4p": 10, "Cu 3d": 2, "S 3p": 1, "the rest": 12}, "shares_of_the_highest_filled_state_percent": {"Cu 3d": 39, "Se 4p": 30, "S 3p": 26, "Lu 5d": 3, "the rest": 1}, "shares_of_the_lowest_empty_state_percent": {"Lu 5d": 75, "Se 4p": 8, "Cu 3d": 3, "S 3p": 1, "the rest": 13}}, "structure": {"cell": {"a": 4.02, "b": 13.915, "c": 14.011}, "sites": [["Rb", "4c", 0, 0.1022, 0.25], ["Lu", "8f", 0, 0.3658, 0.0678], ["Cu", "4c", 0, 0.8391, 0.25], ["Se", "4a", 0, 0, 0], ["Se", "8f", 0, 0.2642, 0.6087], ["S", "4c", 0, 0.4224, 0.25]], "relaxed_in": "r²SCAN", "starting_structure": "a calculated one from the Open Quantum Materials Database"}, "ground_state": {"method": "r²SCAN", "program": "our DFT code", "energy_above_hull_meV_per_atom": 2, "magnetic_order": "none"}, "notes_on_the_results": {"notes": ["Part of Lu 5d lies far down, among the s bands, which pull its lower mark down to −12.8 eV, and can pull its centre too, which comes out at −4.14 eV, so neither is given as a value.", "The highest energy at which Rb 4p holds most of the states is −10.60 eV, and the next band begins 5.10 eV above that."]}, "run_times": {"this_property": ["Our DFT code, r²SCAN single point with density of states (16 atoms, 147 k-points, 784-point k-mesh for the density of states): 2.0 min on 16 vCPUs (Intel Xeon)."]}}